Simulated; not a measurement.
{"formula": "Cs2Y2ZrSe6", "space_group": "C2/m", "property": "relaxed structure and formation energy", "method": {"name": "r²SCAN+rVV10", "program": "dft"}, "notes": ["A learned potential took the relaxation's first steps, and DFT finished it. No distortion of lower symmetry was looked for, except any that an order of spins or orbitals brings, so the crystal may be unstable against one.", "The hull is built from a list of measured and predicted phases of these elements, in the same method. Most of those were relaxed by a learned potential and then loosely by DFT, which in a few left the potential's cell as it was.", "In our tests the cohesive energies of 22 transition metals missed by 0.4 eV per atom on average, and a compound carries its elements' errors in proportion.", "A label such as Se1 counts that element's sites, in the structure's order.", "The formation energy is relative to bcc Cs, hcp Y (ferromagnetic in r²SCAN+rVV10, unlike the real metal; the moments lower that metal by about 40 meV per Y atom), ω-Zr (lower in r²SCAN+rVV10 than its usual form) and trigonal Se.", "Our list of phases has no other structure of this formula, so none was compared.", "The gap in r²SCAN+rVV10 is typically 20 to 30% too narrow, by our tests."], "structure": {"cell": {"a": 7.044, "b": 12.16, "c": 8.813, "beta": 106.02}, "sites": [["Cs", "4g", 0, 0.1701, 0], ["Y", "4h", 0, 0.333, 0.5], ["Zr", "2c", 0, 0, 0.5], ["Se", "4i", 0.2556, 0, 0.3177], ["Se", "8j", 0.2233, 0.1582, 0.6836]], "relaxed_in": "r²SCAN+rVV10", "before_relaxation": {"source": "a calculated one from the Alexandria database", "space_group": "C2/m", "cell": {"a": 7.122, "b": 12.273, "c": 8.92, "beta": 105.94}, "sites": [["Cs", "4g", 0, 0.1697, 0], ["Y", "4h", 0, 0.3329, 0.5], ["Zr", "2c", 0, 0, 0.5], ["Se", "4i", 0.2558, 0, 0.319], ["Se", "8j", 0.2226, 0.1584, 0.6823]]}}, "values": {"formation_energy_eV_per_atom": -1.926, "energy_above_hull_meV_per_atom": 0, "cohesive_energy_eV_per_atom": 4.87, "band_gap_eV": 1.75, "gap_is_direct": false, "least_direct_gap_eV": 2.21, "density_g_per_cm3": 4.62, "volume_Å3_per_atom": 32.98, "magnetic_order": "none", "dimensions_of_bonding": 3, "is_polar": false, "nearest_neighbours_Å": {"Zr–Se": 2.72, "Y–Se": 2.85, "Cs–Se": 3.55}, "neighbours": {"Cs": "6 Se (2 at 3.55, 2 at 3.56 and 2 at 3.60 Å)", "Y": "6 Se (2 at 2.85 and 4 at 2.86 Å) [YSe₆ octahedron, angles 84 to 94°]", "Zr": "6 Se at 2.72 Å [ZrSe₆ octahedron]", "Se1": "1 Zr at 2.72 Å, 2 Y at 2.85 Å and 2 Cs at 3.55 Å", "Se2": "1 Zr at 2.72 Å, 2 Y at 2.86 Å and 2 Cs at 3.56 and 3.60 Å"}, "lowest_mixture_of_other_formulas": [{"formula": "Cs3Y3ZrSe8", "space_group": "R-3m", "share_of_atoms": 0.909, "formation_energy_eV_per_atom": -1.953, "structure_is_from": "Alexandria"}, {"formula": "ZrSe2", "space_group": "P-3m1", "share_of_atoms": 0.091, "formation_energy_eV_per_atom": -1.57, "structure_is_from": "the Materials Project"}], "energy_above_that_mixture_meV_per_atom": -8}, "notes_on_the_results": {"notes": ["Through its 6 Se, Y shares edges with 3 Y and 3 Zr. Through its 6 Se, Zr shares edges with 6 Y. That count leaves out Cs.", "The relaxed crystal is itself among the listed phases, one from Alexandria.", "No moments survive from a start with parallel spins.", "The band gap is indirect, from Γ to the zone-boundary point k = (0, 1, 0). The least direct gap lies at the zone-boundary point k = (0, 1, 0). Here k is in the reciprocal axes of the conventional cell."], "on_the_method": {"known_error": "On compounds with a large volume per atom in our tests, it missed measured formation enthalpies by 0.06 eV per atom and volumes by 1.7% on average. Its competing phases and elements may have used any of our builds. Put on one zero, their energies agreed within 0.13 meV per atom in nine of ten, but about one magnetic run in fifty ended in another state."}}, "run_times": {"relaxation_and_ground_state": ["The learned potential PET-MAD, first guess at the structure, which DFT may not use (11 atoms): 12 s on 4 vCPUs (AMD EPYC).", "r²SCAN+rVV10 single point (11 atoms, 24 k-points, spin-polarised): 25 s on 4 vCPUs (Intel Xeon).", "r²SCAN+rVV10 single point (11 atoms, 108 k-points): 5 s on 16 vCPUs (AMD EPYC).", "r²SCAN+rVV10 relaxation (11 atoms, 24 k-points, 5 steps): 8 s on 16 vCPUs (AMD EPYC).", "r²SCAN+rVV10 single point with band energies (11 atoms, 24 k-points, bands at 77 k-points): 7 s on 16 vCPUs (AMD EPYC).", "r²SCAN+rVV10 single point with band energies (11 atoms, 24 k-points, bands at 10 k-points): 18 s on 4 vCPUs (Intel Xeon).", "Together these used 9.0 vCPU-minutes."]}}